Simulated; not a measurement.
{"formula": "Mn3Pt12Sn", "space_group": "P4/mmm", "property": "plasma frequency and Fermi velocity", "method": {"name": "r²SCAN", "program": "The DFT code and BoltzTraP2 26.3.1", "known_error": "In our tests on 28 metals, its plasma frequencies missed the measured ones by 13% in the median and were mostly too high, most of all in the magnets Fe and FeSn, at 1.7 and 2.6 times the measured."}, "notes": ["BoltzTraP2 interpolated the bands from 546 irreducible k-points. The sums over the Fermi surface are at 300 K, without spin–orbit coupling. The plasma frequency is Drude's, unscreened. All electrons are taken to have one mean free path λ, which isn't calculated. Correlations that make electrons heavier are left out.", "These are the figures of the magnetic order that is given, and can change much with that order.", "The remaining notes are on the crystal's structure and ground state.", "r²SCAN can give a metal moments that are too large, or that the real one lacks, and can choose the wrong order."], "structure": {"cell": {"a": 3.943, "c": 15.742}, "sites": [["Mn", "1a", 0, 0, 0], ["Mn", "2g", 0, 0, 0.2454], ["Pt", "1c", 0.5, 0.5, 0], ["Pt", "1d", 0.5, 0.5, 0.5], ["Pt", "2h", 0.5, 0.5, 0.2462], ["Pt", "4i", 0, 0.5, 0.1228], ["Pt", "4i", 0, 0.5, 0.3688], ["Sn", "1b", 0, 0, 0.5]], "relaxed_in": "r²SCAN", "starting_structure": "a calculated one from the Alexandria database"}, "values": {"plasma_frequency_eV": 3.68, "rms_fermi_velocity_1e5_m_per_s": 3.3, "resistivity_times_mean_free_path_1e-16_ohm_m2": 13.5, "lowest_plasma_frequency_eV": 3.03, "highest_plasma_frequency_eV": 3.97, "resistivity_times_mean_free_path_along_best_axis_1e-16_ohm_m2": 11.9, "resistivity_times_mean_free_path_along_worst_axis_1e-16_ohm_m2": 18.7, "spin_polarisation_of_current_percent": 6}, "ground_state": {"method": "r²SCAN", "program": "dft", "energy_above_hull_meV_per_atom": 6, "magnetic_order": "ferromagnetic"}, "notes_on_the_results": {"notes": ["The plasma frequency is 3.97 eV in the ab plane and 3.03 along c, with a root mean square of 3.68.", "The resistivity times λ is 11.9 × 10⁻¹⁶ Ω m² in the ab plane and 18.7 along c, with a harmonic mean of 13.5.", "The mean plasma frequency is 2.68 eV for the majority spin and 2.53 eV for the minority spin, which add in squares. In these sums the two spins have 0.41 and 0.32 states per eV and atom, with root-mean-square velocities of 3.18 and 3.44 × 10⁵ m/s. With one relaxation time, the current's spin polarisation is 6%, in favour of the majority spin."]}, "run_times": {"this_property": ["r²SCAN single point with band energies, 12 runs (16 atoms, 1,152 k-points, spin-polarised): from 43 s (bands at 44 k-points) to 89 s (bands at 160 k-points) on 16 vCPUs (AMD EPYC), summing to 15 min.", "BoltzTraP2, band interpolation and Boltzmann transport, 4 runs (16 atoms): from 6 s (26 bands, 44 irreducible k-points) to 11 s (27 bands, 546 irreducible k-points) on 4 vCPUs (AMD EPYC), summing to 32 s.", "Together these used 4.1 vCPU-hours."]}}